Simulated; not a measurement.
{"material": "amorphous Al₆₃P₃₀Si₇ oxide", "family": "silicate glasses and oxynitrides", "design": {"base": "Al", "second": "P", "second_percent": 30, "third": "Si", "third_percent": 7, "fourth": null, "fourth_percent": 0, "nitrogen": 0}, "nominal_atomic_percent": {"Al": 22.22, "O": 64.73, "P": 10.58, "Si": 2.47}, "method": "One cell of this glass, which learned potentials quenched from the melt and DFT then relaxed. One cell's values scatter about the glass's. Springs kept the hot anions from pairing. So fast a quench leaves more disorder than a real glass has, and the composition may really crystallise or unmix. VASP then calculated the cells in r²SCAN+rVV10 at one k-point, without spin. A cell counts as relaxed if no force is over 0.15 eV/Å. A learned potential proposes how the ions follow a strain or a field, and directions in which it slides are pinned. That can leave one cell's modulus a fifth too high. The moduli are Voigt's averages, an upper bound. Neighbours are counted within 1.32 times the cation's usual distance to its three nearest anions, and their means are over the cations. The mean bond length averages each kind of bond's median. The formation energy is from the elements' crystals and molecules, whose runs had their own cutoff and k-meshes, with no correction. The electrons' responses are plain r²SCAN's. The spectrum is of independent electrons on a finer mesh, with the empty bands raised by HSE06's shift. Tauc's line is fitted where α is 30,000 to 200,000 per cm, and no gap is given where it ends well below the cells' lowest transitions. The index is at 633 nm, from ε∞ in a finite field, with that spectrum's dispersion.", "check_against_measurements": {"summary": "Against measurements on dense films and bulk glasses of oxides and oxynitrides, this method's mean error, and its root-mean-square error in a change, were: density 1% low and 5% (45 cases); Young's modulus 18% low and 21% (29 cases); index 1% high and 3% (34 cases); dielectric constant κ 3% low and 37% (76 cases); Tauc gap 13% low and 23% (31 cases, and 1 with no value). Over amorphous materials of all sorts, they were 1% high and 2% for 50 bond lengths, and 1% high and 13% for 53 coordination numbers. No formation energy or thermal conductivity was compared.", "properties": {"density": {"bar": "met", "least_change_taken_as_resolved": "12%"}, "Young's modulus": {"bar": "missed, with an error in a change of 21% (23% among films), against a bar of 11% and 64% for predicting no change", "least_change_taken_as_resolved": "26%"}, "refractive index": {"bar": "missed, with an error in a change of 4.1% among films, against a bar of 3.5% and 19% for predicting no change", "least_change_taken_as_resolved": "7%"}, "dielectric constant κ": {"bar": "missed, with an error in a change of 37% (45% among films), against a bar of 15% and 90% for predicting no change", "least_change_taken_as_resolved": "45%"}, "Tauc gap": {"bar": "missed, with an error in a change of 23%, against a bar of 9% and 39% for predicting no change", "least_change_taken_as_resolved": "26%"}, "mean bond length": {"bar": "missed, with an error in a change of 2.7% among films, against a bar of 2% and 22% for predicting no change", "least_change_taken_as_resolved": "4%"}, "mean coordination number": {"bar": "missed, with an error in a change of 13% (15% among films), against a bar of 10% and 69% for predicting no change", "least_change_taken_as_resolved": "17%"}}}, "atoms_in_the_cell": {"Al": 22, "O": 64, "P": 10, "Si": 3}, "density_g_per_cm3": 2.789, "youngs_modulus_gpa": 106.969, "mean_coordination": 4.314, "mean_bond_length_angstrom": 1.705, "formation_energy_ev_per_atom": -2.952, "bulk_modulus_gpa": 74.758, "shear_modulus_gpa": 42.397, "failures": [], "structure_from_the_learned_potential": {"cubic_cell_side_angstrom": 10.608, "positions_angstrom": {"Al": [[9.533, 6.253, 8.501], [7.367, 2.554, 0.088], [0.27, 9.765, 6.754], [4.777, 3.43, 0.832], [1.424, 3.129, 8.425], [9.005, 9.526, 1.926], [6.473, 3.728, 3.145], [7.255, 8.522, 7.536], [6.066, 7.735, 1.149], [2.707, 9.355, 0.342], [2.946, 6.087, 1.529], [6.413, 6.498, 8.98], [4.542, 6.455, 6.916], [8.898, 2.061, 2.583], [2.16, 3.472, 2.531], [1.195, 5.805, 3.907], [10.557, 2.478, 0.311], [2.591, 4.216, 5.936], [8.501, 6.688, 0.81], [0.724, 5.397, 0.174], [0.899, 0.979, 3.023], [6.199, 1.122, 4.241]], "O": [[0.832, 8.203, 6.287], [0.963, 2.369, 1.747], [2.21, 4.383, 7.626], [5.524, 2.638, 4.852], [8.249, 9.535, 3.615], [9.797, 0.58, 2.481], [1.181, 10.035, 10.523], [6.468, 3.723, 1.223], [9.835, 6.214, 10.279], [8.952, 5.464, 1.983], [4.781, 1.996, 1.828], [4.872, 0.224, 3.494], [10.381, 8.411, 1.983], [3.377, 4.232, 1.437], [0.62, 1.65, 4.638], [0.507, 2.326, 7.089], [7.179, 0.286, 5.38], [4.873, 2.949, 9.77], [7.247, 2.044, 3.145], [3.522, 10.521, 1.37], [2.081, 4.224, 4.116], [5.736, 7.304, 2.871], [1.229, 5.344, 1.944], [2.762, 1.626, 3.088], [1.623, 5.891, 5.699], [5.888, 7.446, 7.51], [2.261, 6.108, 10.343], [8.921, 2.625, 0.9], [4.858, 6.801, 5.157], [3.241, 8.47, 9.582], [4.897, 2.17, 7.442], [5.684, 9.136, 0.156], [7.901, 2.808, 9.012], [2.749, 1.962, 8.894], [9.677, 3.441, 3.304], [10.546, 1.301, 9.645], [7.083, 3.425, 6.68], [4.371, 6.847, 0.694], [6.877, 6.48, 0.077], [1.219, 7.564, 3.786], [8.142, 7.274, 8.457], [10.039, 5.674, 4.234], [4.694, 0.481, 9.254], [2.928, 7.182, 7.249], [4.485, 4.583, 6.349], [6.813, 0.928, 0.092], [6.94, 9.901, 8.518], [9.607, 10.283, 5.653], [2.193, 8.096, 1.557], [1.469, 9.926, 3.088], [7.69, 4.716, 3.971], [9.036, 4.681, 7.781], [7.871, 8.579, 5.917], [7.881, 8.201, 1.454], [0.646, 3.796, 9.971], [5.209, 4.899, 3.45], [6.657, 4.844, 8.55], [10.366, 9.73, 8.443], [9.301, 9.988, 0.111], [1.62, 0.206, 6.427], [2.682, 2.404, 5.867], [4.556, 6.096, 8.86], [3.38, 6.429, 3.212], [0.557, 6.491, 7.96]], "P": [[1.488, 6.951, 6.83], [10.467, 10.372, 9.834], [4.846, 6.381, 3.703], [1.357, 1.651, 5.983], [8.258, 9.811, 5.1], [4.259, 1.89, 8.837], [9.093, 4.861, 3.392], [7.727, 3.936, 8.014], [1.138, 8.511, 2.642], [3.964, 0.877, 2.445]], "Si": [[5.452, 3.267, 6.336], [3.591, 6.937, 9.824], [6.148, 10.357, 9.837]]}}, "structure_relaxed_by_dft": {"cubic_cell_side_angstrom": 10.62, "positions_angstrom": {"Al": [[9.542, 6.247, 8.512], [7.372, 2.55, 0.1], [0.279, 9.778, 6.768], [4.783, 3.452, 0.832], [1.433, 3.138, 8.429], [9.025, 9.528, 1.928], [6.475, 3.733, 3.159], [7.261, 8.523, 7.555], [6.073, 7.744, 1.152], [2.718, 9.367, 0.347], [2.947, 6.095, 1.529], [6.414, 6.499, 8.993], [4.545, 6.464, 6.923], [8.907, 2.059, 2.581], [2.161, 3.471, 2.529], [1.193, 5.811, 3.904], [10.57, 2.485, 0.305], [2.594, 4.223, 5.929], [8.506, 6.697, 0.81], [0.724, 5.403, 0.175], [0.899, 0.977, 3.031], [6.211, 1.124, 4.239]], "O": [[0.853, 8.219, 6.298], [0.957, 2.372, 1.747], [2.215, 4.39, 7.62], [5.542, 2.645, 4.853], [8.295, 9.52, 3.632], [9.808, 0.577, 2.488], [1.189, 10.041, 10.536], [6.476, 3.724, 1.23], [9.842, 6.213, 10.292], [8.95, 5.483, 1.994], [4.769, 2.009, 1.816], [4.872, 0.241, 3.491], [10.408, 8.423, 1.979], [3.374, 4.241, 1.439], [0.622, 1.65, 4.646], [0.516, 2.334, 7.093], [7.202, 0.282, 5.365], [4.873, 2.955, 9.785], [7.253, 2.047, 3.137], [3.517, 10.54, 1.376], [2.077, 4.227, 4.115], [5.723, 7.322, 2.873], [1.227, 5.362, 1.944], [2.758, 1.627, 3.084], [1.628, 5.905, 5.696], [5.89, 7.456, 7.521], [2.258, 6.118, 10.356], [8.934, 2.618, 0.895], [4.844, 6.809, 5.16], [3.246, 8.478, 9.597], [4.902, 2.18, 7.454], [5.68, 9.147, 0.164], [7.884, 2.813, 9.033], [2.758, 1.971, 8.891], [9.678, 3.449, 3.29], [10.56, 1.296, 9.664], [7.096, 3.417, 6.693], [4.375, 6.848, 0.694], [6.88, 6.482, 0.08], [1.22, 7.568, 3.782], [8.148, 7.267, 8.461], [10.05, 5.672, 4.237], [4.702, 0.494, 9.262], [2.924, 7.174, 7.265], [4.494, 4.59, 6.35], [6.818, 0.926, 0.102], [6.944, 9.907, 8.533], [9.618, 10.277, 5.677], [2.21, 8.11, 1.568], [1.466, 9.934, 3.1], [7.702, 4.718, 3.983], [9.043, 4.67, 7.808], [7.875, 8.59, 5.934], [7.89, 8.214, 1.452], [0.653, 3.803, 9.978], [5.224, 4.918, 3.46], [6.656, 4.854, 8.54], [10.393, 9.743, 8.458], [9.327, 9.992, 0.114], [1.622, 0.215, 6.433], [2.685, 2.408, 5.861], [4.559, 6.096, 8.869], [3.379, 6.431, 3.213], [0.54, 6.498, 7.945]], "P": [[1.489, 6.956, 6.831], [10.49, 10.38, 9.85], [4.843, 6.393, 3.706], [1.361, 1.657, 5.987], [8.274, 9.81, 5.111], [4.267, 1.902, 8.847], [9.098, 4.867, 3.395], [7.726, 3.934, 8.028], [1.146, 8.522, 2.645], [3.965, 0.889, 2.441]], "Si": [[5.462, 3.271, 6.344], [3.594, 6.941, 9.833], [6.149, 10.369, 9.852]]}}, "run_times": ["melt and quench on the learned potential PET-MAD-S 1.6 (with VASP's single points, to correct its pressure), 6 runs (97 to 102 atoms): 5,980 to 7,479 s each on 4 vCPUs (AMD EPYC).", "r²SCAN+rVV10 relaxation in VASP, 6 runs (97 to 102 atoms): 192 to 447 s each on 16 vCPUs (AMD EPYC, Intel Xeon).", "r²SCAN response to a field in VASP, 4 runs (99 to 102 atoms): 781 to 2,260 s each on 16 vCPUs (AMD EPYC).", "r²SCAN+rVV10 force constants in VASP, 4 runs (99 to 102 atoms): 499 to 716 s each on 16 vCPUs (AMD EPYC).", "r²SCAN+rVV10 elastic constants in VASP, 6 runs (97 to 102 atoms): 581 to 1,709 s each on 16 vCPUs (AMD EPYC).", "HSE06 levels in VASP, 4 runs (99 to 102 atoms): 84 to 122 s each on 16 vCPUs (AMD EPYC, Intel Xeon).", "r²SCAN optical spectrum in VASP, 4 runs (99 to 102 atoms): 290 to 890 s each on 16 vCPUs (AMD EPYC, Intel Xeon)."]}